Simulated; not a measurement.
{"formula": "NbPd5Zn4", "space_group": "P4/mmm", "property": "Bader charges", "method": {"name": "r²SCAN, with Bader's analysis of the density", "program": "our DFT code", "known_error": "In our tests on over 100 crystals, our DFT code's and VASP's mean charges of an element differed by 0.01 e in the median, and by about 0.3 e at most, in perchlorates, where our DFT code's match a calculation with all the electrons."}, "notes": ["Sites are numbered by element in the order of the structure's list, and are given only where an element's atoms differ by 0.05 e or more.", "A Bader charge is not an oxidation state: in a salt it's usually smaller, and in an alloy it also counts how the atoms share the space.", "Our own script averages the atoms' charges, and gives any maximum of the density on a bond between two like atoms of a non-metal or metalloid to those atoms.", "Electrons between the atoms, as in an electride, count as an atom's unless the density has a maximum there."], "structure": {"cell": {"a": 2.864, "c": 17.505}, "sites": [["Nb", "1a", 0, 0, 0], ["Pd", "1d", 0.5, 0.5, 0.5], ["Pd", "2h", 0.5, 0.5, 0.1136], ["Pd", "2h", 0.5, 0.5, 0.3065], ["Zn", "2g", 0, 0, 0.2102], ["Zn", "2g", 0, 0, 0.4033]], "relaxed_in": "r²SCAN", "starting_structure": "a calculated one from the Alexandria database"}, "values": {"mean_charges_e": {"Nb": 0.99, "Pd": -0.56, "Zn": 0.45}, "charges_of_unlike_sites_e": {"Pd1": -0.47, "Pd2": -0.71, "Pd3": -0.46}, "mean_basin_volumes_Å3": {"Nb": 14.5, "Pd": 16.8, "Zn": 11.2}}, "ground_state": {"method": "r²SCAN", "program": "our DFT code", "energy_above_hull_meV_per_atom": 5, "magnetic_order": "none"}, "run_times": {"this_property": ["Our DFT code, r²SCAN single point with Bader charges (10 atoms, 576 k-points): 25 s on 4 vCPUs (AMD EPYC)."]}}